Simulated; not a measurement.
{"series": "The (20-21)[1-210] symmetric tilt boundary in hcp crystals", "what_changes": "the crystal", "about": "These values are gathered from the members' own records, and the series may have further members that aren't given here. A pair of members is compared in the methods that have both. The methods disagree on it if two put it in opposite orders, each by more than any stated margin, and it's otherwise too close to tell if one is within that margin. Signs are counted likewise. A percentage is null where the mean size is within the margin. Agreement between methods doesn't show that they're right.", "quantities": [{"quantity": "the boundary's energy, in J/m²", "methods_and_checks": [{"for": ["Co"], "about": "DFT at 0 K in the DFT code, on the lowest form that a search with potentials found, but for any that was set aside. The parted faces keep the boundary's repeat, with no larger reconstruction, and may keep part of the boundary. This sort missed its lab check, of clean boundaries in metals. The median of three of our higher-energy boundaries stood for a polycrystal. The energies were measured hot, and ours are at 0 K. Works of separation are unchecked."}, {"for": ["Hf", "Os", "Re", "Ru", "Ti", "Zr"], "about": "DFT at 0 K in the DFT code, on the lowest form that a search with potentials found, but for any that was set aside. r²SCAN relaxed it, and PBEsol and RPBE are single points, scaled to their own bulk volumes. The parted faces keep the boundary's repeat, with no larger reconstruction, and may keep part of the boundary. This sort missed its lab check, of clean boundaries in metals. The median of three of our higher-energy boundaries stood for a polycrystal. The energies were measured hot, and ours are at 0 K. Works of separation are unchecked."}], "members": [{"member": "Co"}, {"member": "Hf", "r²SCAN": 0.634, "PBEsol": 0.542, "RPBE": 0.563}, {"member": "Os", "r²SCAN": 1.27, "PBEsol": 1.322, "RPBE": 1.173}, {"member": "Re", "r²SCAN": 0.938, "PBEsol": 1.018, "RPBE": 0.908}, {"member": "Ru", "r²SCAN": 1.03, "PBEsol": 1.095, "RPBE": 0.945}, {"member": "Ti", "note": "In our r²SCAN single points the ω phase lies about 15 meV an atom below hcp, so an ω-like core would be favoured.", "r²SCAN": 0.504, "PBEsol": 0.424, "RPBE": 0.445}, {"member": "Zr", "note": "In our r²SCAN single points the ω phase lies about 15 meV an atom below hcp, so an ω-like core would be favoured.", "r²SCAN": 0.397, "PBEsol": 0.308, "RPBE": 0.347}]}, {"quantity": "the work of separation, in J/m²", "methods_and_checks": [{"for": ["Co"], "about": "DFT at 0 K in the DFT code, on the lowest form that a search with potentials found, but for any that was set aside. The parted faces keep the boundary's repeat, with no larger reconstruction, and may keep part of the boundary. This sort missed its lab check, of clean boundaries in metals. The median of three of our higher-energy boundaries stood for a polycrystal. The energies were measured hot, and ours are at 0 K. Works of separation are unchecked."}, {"for": ["Hf", "Os", "Re", "Ru", "Ti", "Zr"], "about": "DFT at 0 K in the DFT code, on the lowest form that a search with potentials found, but for any that was set aside. r²SCAN relaxed it, and PBEsol and RPBE are single points, scaled to their own bulk volumes. The parted faces keep the boundary's repeat, with no larger reconstruction, and may keep part of the boundary. This sort missed its lab check, of clean boundaries in metals. The median of three of our higher-energy boundaries stood for a polycrystal. The energies were measured hot, and ours are at 0 K. Works of separation are unchecked."}], "members": [{"member": "Co"}, {"member": "Hf", "r²SCAN": 3.41, "PBEsol": 3.53, "RPBE": 2.91}, {"member": "Os", "r²SCAN": 6.41, "PBEsol": 6.71, "RPBE": 5.51}, {"member": "Re", "r²SCAN": 5.87, "PBEsol": 6.14, "RPBE": 5.1}, {"member": "Ru", "r²SCAN": 5.5, "PBEsol": 5.85, "RPBE": 4.62}, {"member": "Ti", "note": "In our r²SCAN single points the ω phase lies about 15 meV an atom below hcp, so an ω-like core would be favoured.", "r²SCAN": 3.65, "PBEsol": 4.03, "RPBE": 3.29}, {"member": "Zr", "note": "In our r²SCAN single points the ω phase lies about 15 meV an atom below hcp, so an ω-like core would be favoured.", "r²SCAN": 3.13, "PBEsol": 3.33, "RPBE": 2.74}]}, {"quantity": "the excess volume, in Å³/Å²", "methods_and_checks": [{"for": ["Co"], "about": "DFT at 0 K in the DFT code, on the lowest form that a search with potentials found, but for any that was set aside. The parted faces keep the boundary's repeat, with no larger reconstruction, and may keep part of the boundary. This sort missed its lab check, of clean boundaries in metals. The median of three of our higher-energy boundaries stood for a polycrystal. The energies were measured hot, and ours are at 0 K. Works of separation are unchecked."}, {"for": ["Hf", "Os", "Re", "Ru", "Ti", "Zr"], "about": "DFT at 0 K in the DFT code, on the lowest form that a search with potentials found, but for any that was set aside. r²SCAN relaxed it, and PBEsol and RPBE are single points, scaled to their own bulk volumes. The parted faces keep the boundary's repeat, with no larger reconstruction, and may keep part of the boundary. This sort missed its lab check, of clean boundaries in metals. The median of three of our higher-energy boundaries stood for a polycrystal. The energies were measured hot, and ours are at 0 K. Works of separation are unchecked."}], "members": [{"member": "Co"}, {"member": "Hf", "r²SCAN": 0.0}, {"member": "Os", "r²SCAN": 0.13}, {"member": "Re", "r²SCAN": 0.08}, {"member": "Ru", "r²SCAN": 0.12}, {"member": "Ti", "note": "In our r²SCAN single points the ω phase lies about 15 meV an atom below hcp, so an ω-like core would be favoured.", "r²SCAN": -0.04}, {"member": "Zr", "note": "In our r²SCAN single points the ω phase lies about 15 meV an atom below hcp, so an ω-like core would be favoured.", "r²SCAN": -0.04}]}]}